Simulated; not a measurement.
{"formula": "Sr2RhO4", "space_group": "I4_1/acd", "property": "vacancy", "of": {"defect": "O vacancy", "site": ["O", "16f", 0.2004, 0.4504, 0.125], "charge": 0}, "method": {"name": "r²SCAN supercell, relaxed in a fixed cell", "program": "dft", "known_error": "In 25 pure metals the vacancy's energy was 0.3 eV from the measured one on average and up to 1.1 eV off, and O's in twelve oxides 0.8 eV and up to 1.9; no alloy or metallic compound was checked, and of magnetic compounds only two oxides, whose O vacancies were 0.3 and 0.9 eV too high."}, "notes": ["It is in a ferromagnetic supercell of 112 atoms that repeats every 10.9 Å.", "In the compound the chemical potential of O is at most its element's, and wherever it is lower, the vacancy costs less by as much.", "An element's sites are numbered in the order in which the structure lists them.", "The remaining notes are on the crystal's structure and ground state.", "Without a U, r²SCAN can turn an insulating oxide or halide with moments into a metal.", "r²SCAN can give a metal moments that are too large, or that the real one lacks, and can choose the wrong order."], "caution": "The crystal's structure or ground state is in some doubt; see the notes after the results.", "structure": {"origin_choice": 2, "cell": {"a": 5.448, "c": 25.834}, "sites": [["Sr", "16d", 0, 0.25, 0.0508], ["Rh", "8a", 0, 0.25, 0.375], ["O", "16d", 0, 0.25, 0.2953], ["O", "16f", 0.2004, 0.4504, 0.125]], "relaxed_in": "r²SCAN", "starting_structure": "a calculated one from the Materials Project"}, "values": {"formation_energy_with_its_atom_put_in_its_element_eV": 2.77, "the_same_with_no_atom_moved_eV": 3.16, "element_as": "O₂ molecules", "change_of_net_moment_muB": 0.0}, "ground_state": {"method": "r²SCAN", "program": "dft", "energy_above_hull_meV_per_atom": 0, "magnetic_order": "ferromagnetic", "kind_of_order_is_decided_in_this_method": false}, "notes_on_the_results": {"notes": ["Of the sites that DFT relaxed, the cheapest is O2.", "Relaxing moves the nearest atoms: 2 Rh by 0.09 to 0.20 Å inwards.", "A learned potential (PET-OMat) gave DFT its first guesses, and found no other low minimum by pushing the atoms around this vacancy. Also relaxed: O1, 0.34 eV higher (its largest move is Sr's 0.22 Å). That comparison is only on the relaxation's coarser k-points.", "The remaining notes are on the crystal's structure and ground state.", "The magnetic order is undecided, since the lowest states are too close to rank with confidence.", "The Rh ions lie on a symmetry axis and, by a rough count from the net moment, may have their d level partly filled. Uniform strains that split it led to no clearly lower state, but no run started from a Jahn–Teller distortion that alternates from ion to ion. So r²SCAN could have missed a gap that needs such a distortion, or an order of the orbitals or charges.", "The ground state leaves out spin–orbit coupling, which is strong on Rh, and can change or remove the moments, and with them the order and any gap."]}, "run_times": {"this_property": ["Choice of a supercell: 2 s on 16 vCPUs (Intel Xeon).", "The learned potential PET-OMat, relaxations of a supercell with a vacancy (111 atoms, 2 defect positions): 75 s on 16 vCPUs (AMD EPYC).", "r²SCAN relaxation in a fixed cell, 3 runs (12 k-points, spin-polarised): from 3.5 min (112 atoms, 5 steps) to 7.5 min (111 atoms, 10 steps) on 16 vCPUs (AMD EPYC), summing to 15 min.", "r²SCAN single point, 4 runs (spin-polarised): from 47 s (28 atoms, 384 k-points) to 2.9 min (111 atoms, 12 k-points) on 16 vCPUs (AMD EPYC), summing to 8.4 min.", "r²SCAN single point (28 atoms, 48 k-points, spin-polarised): 32 s on 4 vCPUs (AMD EPYC).", "r²SCAN single point (111 atoms, 96 k-points, spin-polarised): 10 min on 32 vCPUs (AMD EPYC).", "Together these used 12 vCPU-hours.", "Its runs, timed or not, include those on the perfect crystal, but not any shared ones behind its element's energy."]}}